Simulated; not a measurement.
{"step": "Sc(N(CH3)2)3* → Sc(CH3NCH2)(N(CH3)2)2* + H*", "covered_by": "CH3CH(CH2)CH3*, 7 in the cell, or 3.4 a nm²", "abbreviations": {"CH3CH(CH2)CH3": "isobutyl, C4H9"}, "face": "Al₃Sc(111)", "about": "Part of a network of reactions for the thermal atomic layer deposition of Al3Sc on itself. The slab was cut from the crystal at rev-vdW-DF2's lattice (a = 4.094 Å), and is 7.3 Å thick, with its lowest 50% of atoms held and Al and Sc outermost. In rev-vdW-DF2 it had the lowest surface energy of 9 endings of 5 low-index faces that aren't polar, each in its smallest cell, at chemical potentials midway between those of the film's equilibria with its two neighbouring solids. In rev-vdW-DF2's tests of this slab with Cl, CO and an adatom, a finer k-mesh than the energies' moved an energy of adsorption by up to 0.03 eV (2.3%), a wider cell (where the site was the same) by 0.04 eV (2.8%), and more held layers by 0.11 eV (7.6%), where the percentages are of those energies' mean size.", "method": "Plane-wave PAW DFT in our DFT code. rev-vdW-DF2 made the structures and vibrations, from starts that learned potentials proposed, and r²SCAN+rVV10, optB88-vdW and RPBE are single points on those structures. optB88-vdW is close kin to rev-vdW-DF2, so their agreement shows little. RPBE has no dispersion, so it binds large fragments too weakly, to the slab and to each other. A star marks what is adsorbed. Energies are electronic, with no zero-point energy unless they say so. PET-MAD ran with D3 dispersion. The slab is Al84Sc28, with its lowest 56 atoms held, in a cell of 2.03 nm² by 27.5 Å, with a dipole correction. Its k-mesh is 2×2 shifted for structures and 2×2 shifted for energies, which are extrapolated from a Gaussian smearing of 0.2 eV. Each energy had a search for lower electronic states. rev-vdW-DF2's also tested for a magnet, and the other methods have spin only where it found one. In a bond or a structure the slab's atoms are marked (s) and the layer's (l), and z is from the slab's highest atom under the layer alone. Atoms count as bonded within 1.22 times the sum of their covalent radii plus 0.1 Å, and hollows of different stacking aren't told apart. Wavenumbers are with the slab held still, so by the reduced mass the stretch of a bond to one of its atoms is too low, by up to about half where that atom is much the lighter. The layer is held still too, so the stretch of a heavy atom's bond to one of its light atoms can be several times too low. The layer's copies are spectators, and whatever the equation names is added to them. Every structure has that same count, which stay whole on the slab but are arranged anew, and its energy is taken against the layer alone, as its own search arranged it, which needn't be the lowest way. What is added can squeeze the spectators into the rest of a small cell, which can cost more than on a wide face at this coverage. Only a metal atom that is added, bare or in a complex, may bond to spectators, and not if one of its ligands is their like. Any other bond to one counts as another species, and so as another step. Whether such a layer would form, or last at a process's temperature, isn't tested here. Each reactant and product is at its lowest found, in a cell of its own with the whole layer. But Sc(N(CH3)2)3* was sought by landing the free molecule, so a lower form may lie behind a barrier. A path may pass through such a form, and the values still count from the given one.", "the_layer_alone_in_rev-vdW-DF2": {"copies_by_their_bonds": {"C to 1 Al and 1 Sc; H to 1 Sc": 7}}, "search": "The learned potential PET-MAD began 18 scans and 40 guesses with the bonds half made, tried tops in 64 further arrangements of the spectators, and refined the lowest. DFT tried 3 of its lowest paths, and a lower one may exist. Moves between sites, of the spectators too, are taken to be faster than the step.", "known_errors": ["Against 15 barriers of small molecules on Ru, Rh, Ir and NiAl, derived from measurements (three are those of functionals that match molecular beams, one of them RPBE), the mean absolute error was 0.41 eV (46% of the mean size) in rev-vdW-DF2, 0.50 (55%) in r²SCAN+rVV10, 0.35 (39%) in optB88-vdW and 0.16 (18%) in RPBE. On average rev-vdW-DF2 put the 7 from the gas 0.56 eV (77%) too low, the 5 splittings on the surface 0.29 eV (31%) too low and the 3 recombinations 0.28 eV (22%) too high. In rev-vdW-DF2, 29 differences between them of over 0.2 eV (0.87 on average) were 58% off, and 86% had the right sign. So rev-vdW-DF2 missed our pass mark (0.2 eV and 25%, with differences under 50% off and 85% right in sign). RPBE met it. Trends between faces are barely tested. No measured case had a halogen, a precursor or a large ligand, or was on Mo or a silicide.", "In all 26 whole reactions that were checked against tabulated enthalpies (of metal halides, carbonyls and RuO₄), all four methods put the way from the gaseous precursor to the film too far uphill, by a mean 1.6 to 1.9 eV a molecule (47% to 57% of the mean size). Their spread doesn't show this error, and how it's shared among the steps is unknown.", "That check is of clean faces. Among spectators only two values were checked, water's binding among O on Ru and CO's barrier to burning among O on Rh (with 0.44 of a layer, against the measured 0.5), and the mean absolute error was 0.18 eV (20% of the mean size) in rev-vdW-DF2, 0.33 (37%) in r²SCAN+rVV10, 0.18 (21%) in optB88-vdW and 0.27 (30%) in RPBE. These are too few for a pass.", "A lower arrangement may exist. A fragment that is no step's reactant has seldom had such a start.", "Of 161 random states and tops on covered faces, a search twice as long from another seed found one lower by over 0.1 eV for 29 (18%), by 1.12 eV at most, and only a higher one for 25. It found one for 1 of the 2 that had none.", "In 14 random cases with no spin in the narrower cells, VASP's r²SCAN+rVV10 gave the saddles' heights over their two ends within 0.008 eV of this program's on average (1.0% of their mean size), and 0.04 eV at worst."], "outcome": "The top is a saddle that was converged on DFT's forces, with a negative curvature along its mode. DFT relaxations from its two sides gave the structures before and after it. Those could stop at 0.05 eV/Å, so either may be a shelf and no true minimum.", "top_above_the_reactants_eV": {"covered": {"rev-vdW-DF2": 1.51, "r²SCAN+rVV10": 1.26, "optB88-vdW": 1.53, "RPBE": 4.44, "range": "3.18 eV, 146% of their mean size (0.27 eV without RPBE)"}, "clean": {"rev-vdW-DF2": 0.75, "r²SCAN+rVV10": 0.79, "optB88-vdW": 0.81, "RPBE": 0.91}}, "top_above_the_free_molecule_eV": {"covered": {"rev-vdW-DF2": 0.7, "r²SCAN+rVV10": 0.38, "optB88-vdW": 0.45, "RPBE": 4.74, "range": "4.36 eV, 278% of their mean size (0.32 eV without RPBE)", "signs": "agree"}, "clean": {"rev-vdW-DF2": -2.01, "r²SCAN+rVV10": -2.15, "optB88-vdW": -2.12, "RPBE": 0.16}}, "rise_of_the_top_from_the_clean_face_eV": {"rev-vdW-DF2": 2.71, "r²SCAN+rVV10": 2.53, "optB88-vdW": 2.57, "RPBE": 4.58, "range": "2.05 eV, 66% of their mean size (0.18 eV without RPBE)", "signs": "agree"}, "entrance": {"about": "A rough estimate of what it costs to get through the layer. PET-MAD pressed the molecule through the layer onto the slab and lifted it off in several ways, and DFT relaxed only the highest point of the lowest one or two, with the height of its centre held and springs that keep its bonds from stretching far, which can raise it. A point whose layer then moved by over 0.8 Å is passed over, so the easiest way in may be lower. It lay 2.7 Å from the slab. That is no saddle, it includes any rearranging of the layer, and the factor has no entropy. In rev-vdW-DF2 it takes 1.8 eV/Å to hold it there, so it's on a steep slope, and the top lies elsewhere. The layer moved by up to 0.6 Å in that relaxation, so a point further in may lie higher.", "above_the_free_molecule_eV": {"rev-vdW-DF2": 0.69, "r²SCAN+rVV10": 0.42, "optB88-vdW": 0.48, "RPBE": 4.57, "range": "4.15 eV, 269% of their mean size (0.27 eV without RPBE)", "signs": "agree"}, "°C": [200, 300, 400], "log10_Boltzmann_factor": {"rev-vdW-DF2": [-7.4, -6.1, -5.2], "r²SCAN+rVV10": [-4.4, -3.7, -3.1], "optB88-vdW": [-5.1, -4.2, -3.6], "RPBE": [-48.7, -40.2, -34.2], "range": [44.3, 36.5, 31.1], "range_without_RPBE": [3.0, 2.4, 2.1]}}, "rates": {"about": "By transition-state theory, at kT/h over the highest in free energy of the top and the two sides, with no tunnelling, diffusion or count of equivalent paths. Where two fragments meet, a constant is per site, and is to be multiplied by both coverages. The adsorbate's atoms vibrate harmonically on a rigid slab, with imaginary modes and those under 50 cm⁻¹ raised to that, which understates the entropy of what is loosely bound. They leave out the layer's own vibrations and the entropy of its arrangements. The products apart have no energy here, so no rise to them is counted.", "°C": [200, 300, 400], "forward": {"rev-vdW-DF2_zero_point_change_to_the_top_eV": -0.11, "rev-vdW-DF2_prefactor_over_the_top_at_300_°C_per_s": "3.8e+09", "log10_rate_constant_per_s": {"rev-vdW-DF2": [-5.3, -2.7, -0.9], "r²SCAN+rVV10": [-2.6, -0.5, 1.0], "optB88-vdW": [-5.5, -2.9, -1.0], "RPBE": [-36.5, -28.5, -22.8], "range": [33.9, 28.0, 23.8], "range_without_RPBE": [2.9, 2.4, 2.0]}}, "from_the_gas": {"about": "Of an ideal gas that is trapped at every collision, and then either leaves or takes this step, on 15 sites a nm². It assumes a free way to where the path begins, which may be a ready hole in the layer, so the real chance may be orders of magnitude lower, as by the entrance's factor.", "collisions_per_site_and_s_at_10_Pa": [6100.0, 5500.0, 5100.0], "log10_chance_per_collision_if_the_way_in_is_free": {"rev-vdW-DF2": [-15.0, -13.7, -12.8], "r²SCAN+rVV10": [-11.5, -10.9, -10.4], "optB88-vdW": [-12.2, -11.4, -10.9], "RPBE": [-58.0, -49.2, -43.0], "range": [46.5, 38.3, 32.6], "range_without_RPBE": [3.5, 2.8, 2.4]}}}, "in_rev-vdW-DF2": {"apart": {"Sc(N(CH3)2)3*": "it lies clear of the slab; Sc to a spectator's C"}, "along_the_path": {"before": {"eV_against_the_top_on_the_structures_mesh": -0.67, "parting_C20–H21_Å": 1.1, "bonded": "Sc to 3 Al and 2 Sc; N to 1 Sc (×2)"}, "top": {"eV_against_the_top_on_the_structures_mesh": 0.0, "parting_C20–H21_Å": 1.79, "bonded": "Sc to 3 Al and 2 Sc; N to 1 Sc (×2); C to 1 Sc; H to 1 Al and 1 Sc"}, "after": {"eV_against_the_top_on_the_structures_mesh": -0.05, "parting_C20–H21_Å": 2.28, "bonded": "Sc to 3 Al and 1 Sc; N to 1 Sc (×2); C to 1 Sc; H to 1 Al and 1 Sc"}}, "at_the_top": {"bonds_to_the_slab_Å": {"Sc1–Al(s)": [2.88, 3.04, 3.09], "Sc1–Sc(s)": [3.61, 3.66], "N15–Sc(s)": [2.28], "C20–Sc(s)": [2.59], "H21–Al(s)": [1.97], "H21–Sc(s)": [1.98], "N24–Sc(s)": [2.41]}, "own_bonds_Å": {"Sc1–N6": 2.04, "C2–N6": 1.44, "Sc1–C7": 2.8, "N6–C7": 1.44, "Sc1–N15": 2.24, "C11–N15": 1.46, "N15–C16": 1.47, "Sc1–N24": 2.24, "C20–N24": 1.35, "N24–C25": 1.47}, "bader_charge_e": -0.59, "bader_charges_e": {"Sc1": 1.68, "C2": 0.36, "N6": -1.13, "C7": 0.33, "C11": 0.3, "N15": -1.2, "C16": 0.28, "C20": 0.37, "N24": -1.23, "C25": 0.3}, "work_function_eV": {"the_layer_alone": 3.69, "with_it": 3.48}, "wavenumbers_cm-1": "633i 78 80 90 111 114 126 131 134 153 170 171 186 195 210 232 238 254 264 271 274 284 307 331 377 389 409 425 467 492 511 770 892 931 942 993 1033 1053 1060 1074 1075 1084 1101 1103 1123 1151 1193 1203 1221 1255 1279 1378 1383 1384 1399 1400 1412 1414 1416 1426 1426 1431 1436 1441 1446 1458 1462 2783 2812 2837 2849 2855 2859 2895 2903 2912 2917 2948 2987 2990 2991 3006 3026 3078", "to_the_nearest_spectators_Å": ["H27–H(l) 1.90", "H12–H(l) 2.04", "H19–H(l) 2.10"], "structure_Å": "Sc1 0.00 0.00 2.05; C2 -0.16 0.25 5.33; H3 0.79 0.03 5.87; H4 -0.25 1.34 5.25; H5 -0.98 -0.10 5.99; N6 -0.20 -0.39 4.04; C7 0.03 -1.81 4.19; H8 -0.68 -2.27 4.91; H9 1.05 -2.06 4.56; H10 -0.11 -2.35 3.23; C11 0.26 2.99 2.83; H12 -0.13 4.03 2.91; H13 0.51 2.66 3.86; H14 1.19 3.04 2.24; N15 -0.71 2.12 2.18; C16 -1.96 2.17 2.96; H17 -2.38 3.19 2.96; H18 -1.81 1.88 4.02; H19 -2.71 1.48 2.53; C20 2.57 -2.07 2.27; H21 3.68 -2.47 0.92; H22 3.40 -2.29 2.94; H23 1.88 -2.90 2.08; N24 2.08 -0.81 2.22; C25 2.77 0.13 3.11; H26 2.48 1.16 2.87; H27 3.86 0.05 3.02; H28 2.49 -0.08 4.16; Sc(s) 2.81 -0.98 -0.07; Sc(s) -1.34 2.71 0.07; Al(s) -2.01 -0.05 -0.30; Al(s) 0.80 0.98 -0.54; Al(s) 0.09 -1.94 -0.29; Al(s) 5.17 -2.66 -0.35; H(l) 4.73 1.59 2.30; H(l) 0.43 5.99 2.77; H(l) -4.30 2.77 2.08"}}, "notes": ["Sc(N(CH3)2)3* is bound differently on the clean face (Sc to 3 Al and 3 Sc; N to 1 Sc (×3)), so the two faces' values are of unlike states.", "In RPBE the reactant lies above the free molecule at this structure, so barriers and rates from that state mean little there."], "run_times": ["a search for a fragment's layers with the learned potential PET-MAD (268 atoms): 8,080 s on 16 vCPUs (Intel Xeon).", "anneals by molecular dynamics, and relaxations with a learned potential, and not DFT (203 atoms): 149 s on one shared H100.", "relaxations with a learned potential, and not DFT (203 atoms): 2 s on one shared H100.", "rev-vdW-DF2 relaxation of a slab in our DFT code, 4 runs (203 atoms): 196 to 915 s each on 16 vCPUs (AMD EPYC, Intel Xeon).", "rev-vdW-DF2 single point on a slab in our DFT code, with a search for lower electronic states, 4 runs (203 to 231 atoms): 67 to 862 s each on 16 vCPUs (AMD EPYC, Intel Xeon).", "a search for a fragment's poses with the learned potential PET-MAD (140 atoms): 2,097 s on 16 vCPUs (AMD EPYC).", "a search for a step's saddles with the learned potential PET-MAD, 2 runs (140 to 231 atoms): 2,801 to 3,729 s each on 16 vCPUs (AMD EPYC).", "a search for a fragment's poses among spectators with the learned potential PET-MAD (231 atoms): 3,394 s on 16 vCPUs (AMD EPYC).", "rev-vdW-DF2 search for a saddle and its ends in our DFT code, with the learned potential PET-MAD choosing the steps (231 atoms): 808 s on 32 vCPUs (AMD EPYC).", "r²SCAN+rVV10 single point on a slab in our DFT code, with a search for lower electronic states, 2 runs (203 to 231 atoms): 284 to 421 s each on 16 vCPUs (Intel Xeon).", "optB88-vdW single point on a slab in our DFT code, with a search for lower electronic states, 2 runs (203 to 231 atoms): 56 to 200 s each on 16 vCPUs (AMD EPYC, Intel Xeon).", "RPBE single point on a slab in our DFT code, with a search for lower electronic states, 2 runs (203 to 231 atoms): 42 to 43 s each on 16 vCPUs (AMD EPYC).", "rev-vdW-DF2 force constants of an adsorbate by finite differences in our DFT code, 5 runs (231 atoms): 852 to 1,537 s each on 16 vCPUs (AMD EPYC, Intel Xeon)."]}